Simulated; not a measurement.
{"formula": "NbRuSb", "space_group": "F-43m", "property": "point defect", "of": {"defect": "Se on Sb's site"}, "method": {"name": "r²SCAN supercell at one k-point, searched from several starting structures in PBEsol, corrected for its size, and set against HSE06's band edges", "program": "VASP 6.6.1, with our DFT code for the band edges and the permittivity, and pydefect 0.10.1 for the correction", "known_error": "Twenty donors' levels were 0.15 eV from measured ones on average, but the seven deeper than 0.1 eV were 0.4 off and the worst 1.4; formation energies were 0.5 eV off for Schottky and Frenkel pairs, nearly all in halides, and a like calculation of neutral oxygen vacancies was 0.8 eV off."}, "notes": ["Charges from +1 to −1 were calculated, in a supercell of 48 atoms whose images lie 10.7 Å apart. There, at one mean-value k-point, away from Γ, VASP relaxed eight defect structures with PBEsol, and then, with r²SCAN, the best at each charge that the defect held. A relaxation stops, often at its first step in the second functional, once it is predicted to gain under 4 meV more in the first or 8 meV in the second, and that gain is counted. One that runs out of steps may have up to 50 meV left. The size correction (after Kumagai and Oba) uses a static permittivity of 35.", "Only the nearest neighbours are listed, so longer bonds may be left out."], "caution": "Some of these results are doubtful; see the notes after them.", "values": {"host_band_gap_eV": 1.02, "stable_charges": [1, 0], "further_charges_may_be_stable": true, "transition_levels": [{"charges": "+1/0", "above_valence_band_eV": 1.01, "below_conduction_band_eV": 0.0, "kind": "shallow donor"}], "formation_energy_with_fermi_level_at_valence_band_top_eV": {"+1": 0.23, "0": 1.25}, "formation_energy_with_fermi_level_in_mid_gap_eV": 0.74, "growth_for_these_energies": {"favours_the_defect": "most", "chemical_potentials_from_elements_at_0_K_eV": {"Se": -1.22, "Sb": -0.81}, "in_equilibrium_with": ["elemental Ru", "solid Nb₃Ru₅ from our own calculations", "solid Nb₃Se₄ from the Materials Project"]}}, "structure": {"cell": {"a": 6.162}, "sites": [["Nb", "4a", 0, 0, 0], ["Ru", "4c", 0.25, 0.25, 0.25], ["Sb", "4b", 0.5, 0.5, 0.5]], "relaxed_in": "r²SCAN", "starting_structure": "a calculated one from the Materials Project"}, "ground_state": {"method": "r²SCAN", "program": "our DFT code", "energy_above_hull_meV_per_atom": 0, "magnetic_order": "none"}, "notes_on_the_results": {"notes": ["Aligned by the mean electrostatic potential, HSE06's valence-band top lies 0.29 eV below r²SCAN's, and its conduction-band bottom 0.17 eV above r²SCAN's, whose gap is 0.55 eV with the supercell's settings. These values leave out spin–orbit coupling, which narrows the ground state's gap by 0.02 eV. Unless it is said below, a deep level stays put while those edges move, so its depth changes by that edge's shift.", "The level (+1/0) is shallow: no deeper state of its electron was found by a search that began in PBEsol, and a hydrogen-like model with a calculated band mass of 0.31 free-electron masses binds it by under 0.01 eV.", "At a charge of +1, it has 4 Ru at 2.59 Å and 6 Nb at 3.07 Å, where Sb had 4 Ru at 2.67 Å and 6 Nb at 3.08 Å.", "This method can miss carriers that trap themselves on low-spin Co in its oxides, so it may miss one on Ru here, and a shallow level may in truth be deep. At a charge of −1 the extra electrons spread widely from each of the search's usual starting structures that settled in PBEsol, whose conduction band lies too low. So four distorted starting structures were relaxed again at a k-point where that band lies 0.77 eV higher. None gave a settled structure with those electrons localised in the gap. A DX centre isn't ruled out.", "The remaining notes are on the crystal's structure and ground state.", "Without spin–orbit coupling, a narrow gap in r²SCAN of a compound of Sb, Te, Hg or Tl can be too wide as well as too narrow."]}, "run_times": {"this_property": ["Our DFT code, r²SCAN single point (3 atoms, 6×6×6 k-mesh): 6 s on 4 vCPUs (AMD EPYC).", "Our DFT code, HSE06 single point with band energies (3 atoms, 6×6×6 k-mesh, bands at 3 k-points): 20 s on 16 vCPUs (AMD EPYC).", "Our DFT code, r²SCAN single point with band energies (3 atoms, 7×7×7 k-mesh, bands at 4 k-points): 5 s on 4 vCPUs (AMD EPYC).", "Our DFT code, r²SCAN DFPT Γ-point phonons, permittivity and Born charges with their ground state (3 atoms, 6×6×6 k-mesh, further k-points of its own for the field's response): 14 s on 4 vCPUs (AMD EPYC).", "pydefect, finite-size charge corrections, 7 runs: 2 s each on 4 vCPUs (Intel Xeon), summing to 14 s.", "Its runs, timed or not, include those on the perfect crystal, and any on an element, but not those behind its hull of competing phases."]}}